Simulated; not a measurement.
{"formula": "BaCaMnF7", "space_group": "P2_1/c", "property": "altermagnetism and spin splitting", "method": {"name": "r²SCAN+U (U = 1.7 eV on Mn)", "program": "dft", "known_error": "Its classing of a given order agreed with a second analysis for all 137 antiferromagnets in our tests, so it is as sure as the calculated order and structure."}, "notes": ["These values belong to the calculated collinear order, which may well not be the real one, and another order would have others.", "In the calculated order, spins are opposed in all of the Mn–Mn pairs at 5.11 Å and in none at 5.66 Å. The real crystal's pattern can be another.", "The remaining notes are on the crystal's structure and ground state.", "In our tests on five chlorides and bromides, the gap in r²SCAN with a U was up to 1.5 eV too narrow. We have tested no fluoride, whose gap may be several eV too narrow.", "r²SCAN+U can choose the wrong magnetic order, or give one to a crystal that really has none."], "caution": "Some of these results are doubtful; see the notes after them.", "structure": {"cell": {"a": 5.66, "b": 10.849, "c": 9.324, "beta": 94.13}, "sites": [["Ba", "4e", 0.2207, 0.1582, 0.4744], ["Ca", "4e", 0.226, 0.5726, 0.3685], ["Mn", "4e", 0.2997, 0.654, 0.7082], ["F", "4e", 0.0106, 0.7505, 0.7831], ["F", "4e", 0.1154, 0.5173, 0.1465], ["F", "4e", 0.1419, -0.0198, 0.1149], ["F", "4e", 0.2215, 0.7395, 0.54], ["F", "4e", 0.4106, 0.1066, 0.9129], ["F", "4e", 0.3936, 0.5586, 0.8633], ["F", "4e", 0.4906, 0.713, 0.283]], "relaxed_in": "r²SCAN+U (U = 1.7 eV on Mn)", "starting_structure": "a calculated one from the Materials Project"}, "values": {"is_altermagnet": false, "largest_spin_moment_within_a_sphere_μB": 3.26, "best_other_order_less_best_altermagnet_meV_per_magnetic_atom": 0.0}, "ground_state": {"method": "r²SCAN+U", "program": "dft", "energy_above_hull_meV_per_atom": 35, "magnetic_order": "antiferromagnetic", "kind_of_order_is_decided_in_this_method": false}, "notes_on_the_results": {"notes": ["It isn't an altermagnet, since an inversion takes one spin's atoms to the other's, which makes the two spins' bands the same at every k-point. Of the orders that were searched, the best altermagnet lies within 0.5 meV per Mn of it, which is too close to rank. That compares the best order of each sort on the structure and k-points of the search's rougher runs, and so leaves out what each gains by relaxing.", "The remaining notes are on the crystal's structure and ground state.", "The crystal's relaxation moved far from the starting structure.", "The magnetic order is undecided, since the lowest states are too close to rank with confidence.", "The gap depends on the order: in r²SCAN+U and on the same k-points, another state, with a net moment of 2.0 μB per formula unit, has a gap that is 0.07 eV narrower."]}}